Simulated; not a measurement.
{"material": "amorphous Zn₇₉In₂₁ oxide", "family": "amorphous oxide semiconductors", "design": {"base": "Zn", "second": "In", "second_percent": 21, "third": null, "third_percent": 0, "fourth": null, "fourth_percent": 0}, "nominal_atomic_percent": {"In": 9.98, "O": 52.49, "Zn": 37.53}, "method": "The learned potential PET-MAD-S 1.6 cooled 6 melts of about 100 atoms (starting temperature 2800 to 3200 K) at 61 to 180 K/ps, with its pressure corrected to DFT's, to 45% of their starting temperature, and then to 300 K in a few ps. r²SCAN+rVV10 then relaxed each glass's atoms and volume at 0 K. Springs kept the hot anions from pairing. So fast a quench leaves more disorder than a real glass has, and the composition may really crystallise or unmix. VASP then calculated the cells in r²SCAN+rVV10 at one k-point, without spin. A cell counts as relaxed if no force is over 0.15 eV/Å. A learned potential proposes how the ions follow a strain or a field, and directions in which it slides are pinned. That can leave one cell's modulus a fifth too high. The moduli are Voigt's averages, an upper bound. Neighbours are counted within 1.32 times the cation's usual distance to its three nearest anions, and their means are over the cations. The mean bond length averages each kind of bond's median. The formation energy is from the elements' crystals and molecules, whose runs had their own cutoff and k-meshes, with no correction. The electrons' responses are plain r²SCAN's. ε∞ is from our DFT code, by perturbation theory on a 3×3×3 mesh, with the cells as VASP had relaxed them. The ions' part of κ is VASP's, with Born charges from a finite field at one k-point. The spectrum is VASP's, of independent electrons on a 3×3×3 mesh, with the empty bands raised by HSE06's shift. Tauc's line is fitted where α is 30,000 to 200,000 per cm, and no gap is given where it ends well below the cells' lowest transitions. The index is at 633 nm, from our DFT code's ε∞, with that spectrum's dispersion.", "check_against_measurements": {"summary": "Against measurements on dense films and bulk glasses of oxides and oxynitrides, this method's mean error, and its root-mean-square error in a change, were: density 1% low and 5% (45 cases); Young's modulus 18% low and 21% (29 cases); index 1% high and 3% (34 cases); dielectric constant κ 3% low and 37% (76 cases); Tauc gap 13% low and 23% (31 cases, and 1 with no value). Over amorphous materials of all sorts, they were 1% high and 2% for 50 bond lengths, and 1% high and 13% for 53 coordination numbers. No formation energy or thermal conductivity was compared. Those cases had ε∞ from VASP's finite field at one k-point, so the index and κ with our DFT code's ε∞ haven't been compared with measurements.", "properties": {"density": {"bar": "met", "least_change_taken_as_resolved": "12%"}, "Young's modulus": {"bar": "missed, with an error in a change of 21% (23% among films), against a bar of 11% and 64% for predicting no change", "least_change_taken_as_resolved": "26%"}, "refractive index": {"bar": "missed, with an error in a change of 4.1% among films, against a bar of 3.5% and 19% for predicting no change", "least_change_taken_as_resolved": "7%"}, "dielectric constant κ": {"bar": "missed, with an error in a change of 37% (45% among films), against a bar of 15% and 90% for predicting no change", "least_change_taken_as_resolved": "57%"}, "mean bond length": {"bar": "missed, with an error in a change of 2.7% among films, against a bar of 2% and 22% for predicting no change", "least_change_taken_as_resolved": "4%"}, "mean coordination number": {"bar": "missed, with an error in a change of 13% (15% among films), against a bar of 10% and 69% for predicting no change", "least_change_taken_as_resolved": "17%"}}}, "density_g_per_cm3": {"mean": 5.929, "standard_error": 0.019, "cells": 6}, "youngs_modulus_gpa": {"mean": 93.81, "standard_error": 3.553, "cells": 6}, "refractive_index": {"mean": 2.217, "standard_error": 0.008, "cells": 4}, "static_dielectric_constant": {"mean": 13.718, "standard_error": 0.567, "cells": 4}, "mean_coordination": {"mean": 4.378, "standard_error": 0.044, "cells": 6}, "mean_bond_length_angstrom": {"mean": 2.025, "standard_error": 0.003, "cells": 6}, "formation_energy_ev_per_atom": {"mean": -1.578, "standard_error": 0.003, "cells": 6}, "reuss_lower_bound_on_youngs_modulus_gpa": 88.059, "neighbours": {"In": {"O": {"number": 5.25, "median_distance_angstrom": 2.14}}, "O": {"In": {"number": 0.997, "median_distance_angstrom": 2.14}, "Zn": {"number": 2.965, "median_distance_angstrom": 1.986}}, "Zn": {"O": {"number": 4.146, "median_distance_angstrom": 1.986}}}, "notes_on_the_results": {"remarks": ["1 of the 6 melts showed Bragg peaks at first, and ended amorphous only when cooled again, faster.", "HSE06's highest filled and lowest empty levels at Γ, which may be a defect's, lie 2.13, 2.18, 2.23, 2.03 eV apart in the cells. It puts the six levels on each side of the gap 1.22 eV further apart, on average, than r²SCAN does.", "No Tauc gap is given, since the fitted line ends below the cells' lowest transitions.", "The cells' own indices are 2.197, 2.226, 2.209, 2.235, and those cells' mean density is 5.937 g/cm³."]}, "run_times": ["r²SCAN response to a field in our DFT code, 4 runs (99 to 101 atoms): 28 to 33 s each on one H100."]}